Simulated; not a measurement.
{"formula": "PbVO3", "space_group": "P4mm", "property": "piezoelectric response", "method": {"name": "r²SCAN+U (U = 1 eV on V), from the Berry phases and stresses of strained cells, the Born charges and the vibrations at Γ, at 0 K, with those charges from Berry phases, and with the electronic permittivity in HSE06, in its magnetic order", "program": "dft", "known_error": "In our tests of r²SCAN on three crystals like wurtzite, d₃₃ was 2 to 20% from the measured one, and a soft crystal's coefficients, or those whose electrons' and atoms' parts largely cancel, can be much further off; none of those tests was on a magnet."}, "notes": ["The coefficients are the independent ones of one domain, in Voigt's notation, with x along a and y in the plane of a and b. e is for a held strain, and d for a free crystal. Both change sign in the inverted crystal.", "The values leave out spin–orbit coupling.", "The remaining notes are on the crystal's structure and ground state.", "The measured crystal that matches it was made under high pressure, and may be only metastable at normal pressure.", "r²SCAN+U can choose the wrong magnetic order, or give one to a crystal that really has none.", "A U can give moments to a compound with one d electron that really has none, as it does the metal SrVO₃, and VO₂, whose ions really pair."], "caution": "Some of these results are doubtful; see the notes after them.", "values": {"largest_longitudinal_e_C_per_m2": 1.74, "largest_longitudinal_d_pC_per_N": 38.9, "largest_shear_d_pC_per_N": 28.8, "size_of_hydrostatic_d_pC_per_N": 35.6, "largest_longitudinal_g_mV_m_per_N": 248, "largest_thickness_coupling_k2_percent": 38.3, "largest_shear_thickness_coupling_k2_percent": 13.7, "largest_clamped_film_e31f_C_per_m2": 0.64, "largest_harvesting_figure_GPa": 2.6, "e_C_per_m2": {"e15": 0.89, "e31": 1.25, "e33": 1.67}, "d_pC_per_N": {"d15": 17.5, "d31": -1.7, "d33": 38.9}, "elastic_constants_GPa": {"C11": 167, "C12": 96.8, "C13": 43.5, "C33": 46.6, "C44": 51.0, "C66": 96.1}}, "structure": {"cell": {"a": 3.79, "c": 4.771}, "sites": [["Pb", "1a", 0, 0, 0], ["V", "1b", 0.5, 0.5, 0.4317], ["O", "1b", 0.5, 0.5, 0.7766], ["O", "2c", 0.5, 0, 0.3068]], "relaxed_in": "r²SCAN+U (U = 1 eV on V)", "starting_structure": "a measured one from the Crystallography Open Database"}, "ground_state": {"method": "r²SCAN+U", "program": "dft", "energy_above_hull_meV_per_atom": 15, "magnetic_order": "antiferromagnetic"}, "notes_on_the_results": {"notes": ["Perturbation theory here doesn't take r²SCAN with spin, so the electronic permittivity, on which k² and g rest in part, is HSE06's. The field's k-mesh was a little too coarse. So HSE06's response is corrected by half of the change that PBEsol+U shows from that mesh to a converged one, since HSE06's electronic permittivity changed by about that share in our tests. Uncorrected, the mean electronic permittivity is 5.09. In our tests HSE06's electronic permittivity was 5% below the measured one in MnO, and 7 to 25% below PBEsol+U's in four oxides.", "The longitudinal e is largest in size along any direction 31° from c, at +1.74 C/m². Of that, −0.62 comes from the electrons with the atoms held, and +2.36 from the atoms' shifts.", "A plate's most nearly longitudinal thickness vibration has a coupling k² of up to 38.3%, with the plate's normal along c. Along it, the static permittivity with the cell held is 10.9, and the stiffness against stretching is 47 GPa. A shear thickness vibration's k² is up to 13.7%, with the normal along (x, y, z) = (0.28, 0.28, 0.92). Its motion is along (x, y, z) = (−0.46, −0.46, 0.76), with an e of 0.67 C/m² in size and a stiffness at zero field of 26.5 GPa. The static permittivity along that normal is 12.1.", "In a film that its substrate holds in the plane, the transverse coefficient e₃₁,f, which is the charge on its faces for a stretch in the plane, is up to 0.64 C/m² in size, with the film's normal along (x, y, z) = (0.46, 0.46, 0.76). With that normal, e₃₁,f is +0.64 C/m² for a stretch along (x, y, z) = (−0.54, −0.54, 0.65), against +0.02 for one across that. Of the +0.64, −0.85 comes from the electrons with the atoms held, and +1.49 from the atoms' shifts, to which the vibration at 191 cm⁻¹ (39% V, 32% Pb and 30% O, by kinetic energy) gives +1.00. The harvesting figure e₃₁,f²/ε is up to 2.6 GPa, with the normal along (x, y, z) = (0.46, 0.46, 0.76), where the film's relative permittivity is 18.2.", "In size, the largest longitudinal d is 38.9 pC/N, along c. The largest voltage coefficient g of a plate with electrodes on its faces, which is d over the free crystal's permittivity, both along its normal, is 248 mV m/N, along c. The largest shear coefficient of any cut is 28.8 pC/N in size, with the field along any direction 43° from c, and the shear in a plane that contains the field. The hydrostatic coefficient, which is the polarisation that an equal pressure on all sides gives, is 35.6 pC/N in size. For a field along the polar axis, in whichever sense gives the larger result, the least of the three principal strain coefficients is −1.7 pC/N.", "For comparison, the crystal was relaxed again and calculated wholly in PBEsol, with a U of 2.4 eV on V. Its volume there is 1.9% smaller. Its gap on the k-mesh is then 1.56 eV. That gives a largest longitudinal e of 1.83 C/m² and d of 46.8 pC/N. That relaxation, and any run in PBEsol with phonons or Berry phases, count in this record's times, but not in its values."]}, "run_times": {"this_property": ["r²SCAN+U finite-difference Γ-point phonons with their ground state (10 atoms, 5×5×5 k-mesh, spin-polarised): 56 s on 16 vCPUs (AMD EPYC).", "r²SCAN+U single point with Berry-phase polarisation, 11 runs (10 atoms, 6×6×6 k-mesh, spin-polarised): 13 to 30 s each on 4 vCPUs (AMD EPYC), summing to 3.8 min.", "r²SCAN+U single point with Berry-phase polarisation, 7 runs (10 atoms, 6×6×6 k-mesh, spin-polarised): 12 to 20 s each on 16 vCPUs (AMD EPYC), summing to 1.7 min.", "HSE06 single point (10 atoms, 32 k-points, spin-polarised): 59 s on 16 vCPUs (AMD EPYC).", "HSE06 DFPT permittivity and Born charges with their ground state (10 atoms, 32 k-points, spin-polarised): 7.9 min on 16 vCPUs (AMD EPYC).", "PBEsol+U single point, 7 runs (10 atoms, spin-polarised): from 4 s (75 k-points) to 22 s (288 k-points) on 4 vCPUs, summing to 57 s.", "PBEsol+U search for the lowest filling of the orbitals, 3 runs (10 atoms, 16 k-points, spin-polarised, light settings): 2 to 6 s each on 4 vCPUs, summing to 13 s.", "PBEsol+U single point with band energies, 3 runs (10 atoms, 288 k-points, spin-polarised): from 6 s (bands at 23 k-points) to 8 s (bands at 61 k-points) on 16 vCPUs (AMD EPYC), summing to 21 s.", "PBEsol+U single point with band energies (10 atoms, 288 k-points, bands at 22 k-points, spin-polarised): 3 s on one H100 GPU.", "PBEsol+U DFPT permittivity and Born charges with their ground state (10 atoms, 32 k-points, spin-polarised): 48 s on 4 vCPUs (AMD EPYC).", "PBEsol+U DFPT permittivity and Born charges with their ground state (10 atoms, 5×5×5 k-mesh, 6×6×6 k-mesh for the field's response in a reduced basis, 10×10×10 k-mesh for the sum of the electric susceptibility, spin-polarised): 47 s on 16 vCPUs (AMD EPYC).", "PBEsol+U relaxation (10 atoms, 75 k-points, spin-polarised, 8 steps): 4 s on one H100 GPU.", "PBEsol+U relaxation (10 atoms, 288 k-points, spin-polarised, 2 steps): 9 s on 4 vCPUs (AMD EPYC 9R45).", "PBEsol+U DFPT Γ-point phonons, permittivity and Born charges with their ground state (10 atoms, 5×5×5 k-mesh, further k-points of its own for the field's response, spin-polarised): 37 s on 16 vCPUs (AMD EPYC).", "PBEsol+U single point with Berry-phase polarisation, 5 runs (10 atoms, 6×6×6 k-mesh, spin-polarised): 12 to 20 s each on 4 vCPUs (AMD EPYC), summing to 85 s.", "Together these used 4.0 vCPU-hours and 7 s of an H100."]}}